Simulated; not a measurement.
{"formula": "LaMoO4Br", "space_group": "Pc", "property": "orbital make-up of the electronic states", "method": {"name": "r²SCAN, with Löwdin's projections of the states", "program": "our DFT code", "known_error": "In our tests on 61 crystals, our DFT code and VASP agreed within 0.05 eV on a centre and 1 point on a share nine times in ten, but another choice of orbitals often changes a share by 10 to 60% of itself, and typically moves a centre by 0.1 eV, or by 0.3 for an early metal's d and 0.7 for a metal's p."}, "notes": ["Our DFT code projects the states on free atoms' orbitals, made orthogonal by Löwdin's method, and our own script averages over energy, so counts and shares are approximate.", "A shell's centre is the mean energy of the middle 80% of its filled states, over all its element's atoms, and its marks are the means around their 10% and 90% points. Its count includes its share of the bonds, so a formally empty shell has one too.", "What a shell has below the lowest energy that is counted, as in the 2s bands of N, O and F, is left out, so its count can be short.", "Energies are from the valence-band top, and states are counted down to −12 eV. A shell may have gaps between its marks, so its centre is a mean and needn't be a level. Weight in a distant band can pull a mark far out, and the centre too.", "The shares of the highest filled and the lowest empty state are means over any states that are degenerate with them. Those within 0.3 eV can differ, since a flatter band nearby can outweigh that state.", "The rest of the states lies in shells that aren't named, such as most elements' outer s, or in no orbital, as between the atoms. Most metals' empty p shells aren't projected on, so their neighbours' counts and shares take in part of that weight.", "The d shell of La is wide enough to take in part of the neighbours' states, so its weight in the filled states can be too high.", "The f shell of La is empty in the free atom, so its count is mixed in from other states, and its weight in the filled states depends much on the projection.", "r²SCAN puts the empty f levels of La too low, so their share of the lowest empty states can be too high.", "These states are calculated without spin–orbit coupling, which would split Br 4p.", "The remaining notes are on the crystal's structure and ground state.", "The gap in r²SCAN is typically 20 to 30% too narrow, by our tests."], "values": {"filled_shells": {"La 5d": {"electrons_per_atom": 1.1, "centre_eV": -3.43, "lower_mark_eV": -5.5, "upper_mark_eV": -1.4}, "La 4f": {"electrons_per_atom": 0.2, "centre_eV": -2.59, "lower_mark_eV": -4.9, "upper_mark_eV": -1.0}, "Mo 4d": {"electrons_per_atom": 3.4, "centre_eV": -5.15, "lower_mark_eV": -6.0, "upper_mark_eV": -3.9}, "O 2p": {"electrons_per_atom": 4.7, "centre_eV": -3.39, "lower_mark_eV": -5.5, "upper_mark_eV": -1.8}, "Br 4p": {"electrons_per_atom": 5.4, "centre_eV": -1.51, "lower_mark_eV": -2.9, "upper_mark_eV": -0.5}}, "shares_within_0.3_eV_of_the_valence_band_top_percent": {"Br 4p": 94, "La 5d": 2, "O 2p": 2, "La 4f": 1, "the rest": 1}, "shares_within_0.3_eV_of_the_conduction_band_bottom_percent": {"Mo 4d": 57, "O 2p": 30, "La 5d": 5, "La 4f": 4, "the rest": 3}, "shares_of_the_highest_filled_state_percent": {"Br 4p": 95, "La 5d": 2, "O 2p": 1, "La 4f": 1, "the rest": 1}, "shares_of_the_lowest_empty_state_percent": {"Mo 4d": 60, "O 2p": 29, "La 5d": 6, "La 4f": 3, "the rest": 2}}, "structure": {"cell": {"a": 9.854, "b": 5.863, "c": 8.11, "beta": 90.06}, "sites": [["La", "2a", 0, 0.0457, 0], ["La", "2a", 0.4366, 0.4533, 0.2489], ["Mo", "2a", 0.5788, 0.0029, 0.0353], ["Mo", "2a", 0.8578, 0.4933, 0.7851], ["O", "2a", 0.4915, 0.2673, 0.52], ["O", "2a", 0.4952, 0.261, 0.9701], ["O", "2a", 0.5677, 0.0612, 0.2484], ["O", "2a", 0.6839, 0.491, 0.7425], ["O", "2a", 0.7527, 0.0147, 0.4951], ["O", "2a", 0.8683, 0.4372, 0.9985], ["O", "2a", 0.9411, 0.2327, 0.2703], ["O", "2a", 0.9456, 0.239, 0.7211], ["Br", "2a", 0.1903, 0.4985, 0.9974], ["Br", "2a", 0.2462, 0.0009, 0.2475]], "relaxed_in": "r²SCAN", "starting_structure": "a calculated one from the Materials Project"}, "ground_state": {"method": "r²SCAN", "program": "our DFT code", "energy_above_hull_meV_per_atom": 0, "magnetic_order": "none"}, "run_times": {"this_property": ["Our DFT code, r²SCAN single point with density of states (28 atoms, 45 k-points, 420-point k-mesh for the density of states): 3.0 min on 16 vCPUs (AMD EPYC)."]}}